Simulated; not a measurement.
{"formula": "Ba2Cu2SbP", "space_group": "P-6m2", "property": "band gap", "method": {"name": "HSE06, without phonons or spin–orbit coupling, but for the values that name the coupling", "program": "dft", "known_error": "In our tests HSE06 closed several narrow gaps, of up to 0.3 eV, and an optical one of 0.75 eV. A zero can also be false where the real crystal has a lower symmetry."}, "structure": {"cell": {"a": 4.387, "c": 9.348}, "sites": [["Ba", "2g", 0, 0, 0.2357], ["Cu", "1c", "1/3", "2/3", 0], ["Cu", "1f", "2/3", "1/3", 0.5], ["Sb", "1d", "1/3", "2/3", 0.5], ["P", "1e", "2/3", "1/3", 0]], "relaxed_in": "r²SCAN+rVV10", "starting_structure": "a calculated one from the Open Quantum Materials Database"}, "values": {"band_gap_eV": 0.0, "band_gap_with_spin_orbit_eV": 0.0}, "ground_state": {"method": "r²SCAN+rVV10", "program": "dft", "energy_above_hull_meV_per_atom": 41, "band_gap_eV": 0.0, "band_gap_with_spin_orbit_eV": 0.0, "magnetic_order": "none"}, "notes_on_the_results": {"notes": ["The valence and conduction bands overlap, by at least 0.19 eV.", "When HSE06 is made self-consistent with spin–orbit coupling, any gap is still under 0.05 eV."]}, "run_times": {"this_property": ["HSE06 single point with band energies (6 atoms, 108 k-points, bands at 2 k-points): 19 s on 16 vCPUs (AMD EPYC).", "HSE06+SOC single point (6 atoms, 108 k-points): 1.7 min on 16 vCPUs (AMD EPYC).", "Together these used 32 vCPU-minutes."]}}